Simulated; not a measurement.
{"formula": "CaTi4Te8", "space_group": "R-3m", "property": "relaxed structure and formation energy", "method": {"name": "r²SCAN+rVV10", "program": "dft", "known_error": "On compounds with a large volume per atom in our tests, it missed measured formation enthalpies by 0.06 eV per atom and volumes by 1.7% on average. Its competing phases and elements may have used any of our builds. Put on one zero, their energies agreed within 0.13 meV per atom in nine of ten, but about one magnetic run in fifty ended in another state."}, "notes": ["A learned potential took the relaxation's first steps, and DFT finished it. No distortion of lower symmetry was looked for, except any that an order of spins or orbitals brings, so the crystal may be unstable against one.", "The values with spin–orbit coupling rest on a further run, with no atom moved and the spins started along c. All the others leave it out.", "The hull is built from a list of measured and predicted phases of these elements, in the same method. Most of those were relaxed by a learned potential and then loosely by DFT, which in a few left the potential's cell as it was.", "In our tests the cohesive energies of 22 transition metals missed by 0.4 eV per atom on average, and a compound carries its elements' errors in proportion.", "The states at the Fermi level are averaged over about 0.1 eV.", "A label such as Ti1 counts that element's sites, in the structure's order.", "The formation energy is relative to fcc Ca, ω-Ti (lower in r²SCAN+rVV10 than its usual form) and trigonal Te.", "Our list of phases has no other structure of this formula, so none was compared.", "r²SCAN+rVV10 can give a metal moments that are too large, or that the real one lacks, and can choose the wrong order."], "caution": "Some of these results are doubtful; see the notes after them.", "values": {"formation_energy_eV_per_atom": -0.961, "energy_above_hull_meV_per_atom": 56, "cohesive_energy_eV_per_atom": 4.19, "band_gap_eV": 0.0, "states_at_fermi_level_per_eV_per_atom": 0.56, "unenhanced_sommerfeld_coefficient_mJ_per_K2_per_mol_of_atoms": 1.32, "density_g_per_cm3": 5.41, "volume_Å3_per_atom": 29.56, "magnetic_order": "antiferromagnetic", "kind_of_order_is_decided_in_this_method": false, "net_moment_μB_per_formula_unit": 0.0, "formation_energy_with_spin_orbit_eV_per_atom": -0.955, "band_gap_with_spin_orbit_eV": 0.0, "states_at_fermi_level_with_spin_orbit_per_eV_per_atom": 0.55, "dimensions_of_bonding": 3, "is_polar": false, "nearest_neighbours_Å": {"Ti–Te": 2.75, "Ca–Te": 3.06}, "neighbours": {"Ca": "6 Te at 3.06 Å [CaTe₆ octahedron, angles 81 to 99°]", "Ti1": "6 Te at 2.75 Å [TiTe₆ octahedron, angles 87 to 93°]", "Ti2": "6 Te (2 at 2.79 and 4 at 2.81 Å) [TiTe₆ octahedron]", "Te1": "3 Ti at 2.79 Å", "Te2": "3 Ti (1 at 2.75 and 2 at 2.81 Å) and 1 Ca at 3.06 Å"}, "shortest_distances_of_other_pairs_Å": {"Ti–Ti": 3.87}, "lowest_mixture_of_other_formulas": [{"formula": "Ti5Te8", "space_group": "C2/m", "share_of_atoms": 0.5, "formation_energy_eV_per_atom": -0.867, "structure_is_from": "the Materials Project"}, {"formula": "TiTe2", "space_group": "P-3m1", "share_of_atoms": 0.346, "formation_energy_eV_per_atom": -0.83, "structure_is_from": "the Materials Project"}, {"formula": "CaTe", "space_group": "Fm-3m", "share_of_atoms": 0.154, "formation_energy_eV_per_atom": -1.927, "structure_is_from": "the Materials Project"}], "energy_above_that_mixture_meV_per_atom": 56}, "structure": {"cell": {"a": 7.739, "c": 22.229}, "sites": [["Ca", "3a", 0, 0, 0], ["Ti", "3b", 0, 0, 0.5], ["Ti", "9d", 0.5, 0, 0.5], ["Te", "6c", 0, 0, 0.2419], ["Te", "18h", 0.1632, 0.8368, 0.5752]], "relaxed_in": "r²SCAN+rVV10", "before_relaxation": {"source": "a guess, made by putting other elements into another crystal's structure, and relaxing or resizing it with learned potentials", "space_group": "R-3m", "cell": {"a": 7.761, "c": 22.952}, "sites": [["Ca", "3a", 0, 0, 0], ["Ti", "3b", 0, 0, 0.5], ["Ti", "9d", 0.5, 0, 0.5], ["Te", "6c", 0, 0, 0.2393], ["Te", "18h", 0.1641, 0.8359, 0.5736]]}}, "notes_on_the_results": {"notes": ["Through its 6 Te, Ca shares edges with 6 Ti, and corners with 6 Ti. Through its 6 Te, Ti1 shares edges with 6 Ti, and corners with 6 Ca. Through its 6 Te, Ti2 shares edges with 2 Ca and 6 Ti.", "The relaxed crystal is itself among the listed phases, one built by analogy with a form of CaTi₄S₈.", "The magnetic order is undecided, since the lowest states are too close to rank with confidence."]}, "run_times": {"relaxation_and_ground_state": ["The learned potential PET-MAD, first guess at the structure, which DFT may not use (13 atoms): 17 s on 4 vCPUs (AMD EPYC).", "r²SCAN+rVV10 single point, 2 runs (13 atoms): 13 s (5×5×5 k-mesh, light settings) and 14 s (25 k-points, spin-polarised) on 4 vCPUs (AMD EPYC).", "r²SCAN+rVV10 single point, 14 runs (spin-polarised): from 10 s (13 atoms, 128 k-points, light settings) to 2.4 min (52 atoms, 64 k-points, light settings) on 16 vCPUs (AMD EPYC), summing to 7.8 min.", "r²SCAN+rVV10 relaxation (13 atoms, 100 k-points, spin-polarised, 7 steps): 22 s on 16 vCPUs (AMD EPYC).", "r²SCAN+rVV10 single point (13 atoms, 5×5×5 k-mesh, spin-polarised, light settings): 72 s on 16 vCPUs (AMD EPYC).", "r²SCAN+rVV10 single point with band energies (26 atoms, 200 k-points, bands at 56 k-points, spin-polarised): 1.8 min on 16 vCPUs (AMD EPYC).", "r²SCAN+rVV10 single point with density of states (26 atoms, 32 k-points, 256-point k-mesh for the density of states, spin-polarised): 42 s on 16 vCPUs (AMD EPYC).", "r²SCAN+rVV10+SOC single point with density of states (26 atoms, 32 k-points, 256-point k-mesh for the density of states): 3.0 min on 16 vCPUs (AMD EPYC).", "Together these used 4.0 vCPU-hours."]}}